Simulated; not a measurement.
{"formula": "Na3Cu3P2", "space_group": "R-3m", "property": "effective masses", "method": {"name": "r²SCAN without spin–orbit coupling or phonons, as the bare bands' conductivity masses, averaged over each edge's carriers at 300 K", "program": "The DFT code and BoltzTraP2 26.3.1"}, "notes": ["A carrier's mass is the harmonic mean over directions.", "The distance to the next band is the least at one k-point, among the states within 0.1 eV of the edge.", "Spin–orbit coupling splits a degenerate valence top, and can make the holes' density-of-states mass lighter.", "Coordinates of k are in the reciprocal axes of the conventional cell."], "caution": "Some of these results are doubtful; see the notes after them.", "values": {"electron_mass_mₑ": 0.29, "electron_masses_by_direction_mₑ": {"in the ab plane": 0.21, "along c": 0.91}, "electron_density_of_states_mass_mₑ": 0.94, "effective_density_of_conduction_states_at_300_K_per_cm3": 2.3e+19, "conduction_bottom_at": "Γ", "distance_to_the_next_conduction_band_eV": 1.29, "hole_mass_mₑ": 0.66, "hole_masses_by_direction_mₑ": {"in the ab plane": 0.49, "along c": 2.1}, "hole_density_of_states_mass_mₑ": 1.4, "effective_density_of_valence_states_at_300_K_per_cm3": 4.2e+19, "valence_top_at": "zone-boundary point k = (0, 0, 1.5)", "distance_to_the_next_valence_band_eV": 0.0}, "structure": {"cell": {"a": 5.162, "c": 19.011}, "sites": [["Na", "3a", 0, 0, 0], ["Na", "6c", 0, 0, 0.4075], ["Cu", "9d", 0.5, 0, 0.5], ["P", "6c", 0, 0, 0.2547]], "relaxed_in": "r²SCAN", "starting_structure": "a calculated one, made by putting other elements into a structure from the Materials Project or the Crystallography Open Database and relaxing it with the learned potential PET-OMat"}, "ground_state": {"method": "r²SCAN", "program": "dft", "energy_above_hull_meV_per_atom": 0, "magnetic_order": "none"}, "notes_on_the_results": {"notes": ["Two bands meet at the valence top, to within 5 meV.", "HSE06 puts the conduction bottom at zone-boundary point k = (0, 0.5, 1), so the electrons' masses may differ from these.", "The gap of these bands, 0.55 eV, is well under HSE06's with spin–orbit coupling, 0.98, so a light band's mass is probably too light.", "The remaining notes are on the crystal's structure and ground state.", "At its size, the gap in r²SCAN is typically 20 to 40% too narrow, by our tests, and can be under half the real one."], "on_the_method": {"known_error": "These bands' gap is far from HSE06's, which our tests don't cover, and a light band's mass can then be off by a factor of two or more."}}, "run_times": {"this_property": ["r²SCAN single point with band energies (8 atoms, 196 k-points, bands at 49 k-points): 9 s on 4 vCPUs (Intel Xeon).", "r²SCAN single point with band energies, 5 runs (8 atoms, 196 k-points): from 9 s (bands at 251 k-points) to 17 s (bands at 253 k-points) on 16 vCPUs (Intel Xeon), summing to 58 s.", "BoltzTraP2, band interpolation and Boltzmann transport (8 atoms, 3 bands, 746 irreducible k-points): 39 s on 4 vCPUs (AMD EPYC).", "Together these used 19 vCPU-minutes."]}}